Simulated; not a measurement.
{"formula": "Cu6OF11", "space_group": "P1", "property": "Bader charges", "method": {"name": "r²SCAN, with Bader's analysis of the density", "program": "our DFT code", "known_error": "In our tests on over 100 crystals, our DFT code's and VASP's mean charges of an element differed by 0.01 e in the median, and by about 0.3 e at most, in perchlorates, where our DFT code's match a calculation with all the electrons."}, "notes": ["Sites are numbered by element in the order of the structure's list, and are given only where an element's atoms differ by 0.05 e or more.", "A Bader charge is not an oxidation state: in a salt it's usually smaller, and in an alloy it also counts how the atoms share the space.", "Our own script averages the atoms' charges, and gives any maximum of the density on a bond between two like atoms of a non-metal or metalloid to those atoms.", "The remaining notes are on the crystal's structure and ground state.", "r²SCAN can choose the wrong magnetic order, or give one to a crystal that really has none."], "caution": "The crystal's structure or ground state is in some doubt; see the notes after the results.", "values": {"mean_charges_e": {"Cu": 1.45, "O": -0.93, "F": -0.7}, "charges_of_unlike_sites_e": {"Cu1": 1.43, "Cu2": 1.57, "Cu3": 1.42, "Cu4": 1.42, "Cu5": 1.44, "Cu6": 1.4}, "mean_basin_volumes_Å3": {"Cu": 8.9, "O": 12.5, "F": 12.3}}, "structure": {"cell": {"a": 4.556, "b": 4.553, "c": 9.775, "alpha": 89.25, "beta": 83.42, "gamma": 88.6}, "sites": [["Cu", "1a", 0, 0, 0], ["Cu", "1a", -0.0008, 0.9961, 0.3429], ["Cu", "1a", 0.4613, 0.5301, 0.4944], ["Cu", "1a", 0.4943, 0.495, 0.8278], ["Cu", "1a", 0.5017, 0.4969, 0.1662], ["Cu", "1a", 0.9957, 0.9961, 0.6551], ["O", "1a", 0.1879, 0.8314, 0.498], ["F", "1a", 0.2067, 0.8048, 0.8449], ["F", "1a", 0.2086, 0.8015, 0.1845], ["F", "1a", 0.2635, 0.3248, 0.6472], ["F", "1a", 0.2794, 0.3012, 0.3145], ["F", "1a", 0.2887, 0.2987, 0.9854], ["F", "1a", 0.699, 0.6984, 0.6758], ["F", "1a", 0.6982, 0.7156, 0.344], ["F", "1a", 0.714, 0.6984, 0.0159], ["F", "1a", 0.7583, 0.223, 0.4778], ["F", "1a", 0.7849, 0.1893, 0.8152], ["F", "1a", 0.7992, 0.193, 0.1612]], "relaxed_in": "r²SCAN", "starting_structure": "a calculated one from the Materials Project"}, "ground_state": {"method": "r²SCAN", "program": "our DFT code", "energy_above_hull_meV_per_atom": 39, "magnetic_order": "ferrimagnetic", "kind_of_order_is_decided_in_this_method": false}, "notes_on_the_results": {"notes": ["The remaining notes are on the crystal's structure and ground state.", "The magnetic order is undecided, since the lowest states are too close to rank with confidence.", "Without a U, the gap in r²SCAN of a compound with moments on an open d shell can be several times too narrow."]}, "run_times": {"this_property": ["Our DFT code, r²SCAN single point with Bader charges (18 atoms, 192 k-points, spin-polarised): 2.7 min on 16 vCPUs (AMD EPYC)."]}}